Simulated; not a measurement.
{"formula": "La4PtSn8", "space_group": "Pmm2", "property": "electric field gradients and quadrupole couplings", "method": {"name": "r²SCAN", "program": "dft", "known_error": "These runs use's own PAW data, which differ from the ground state's."}, "notes": ["The gradients are for atoms at rest. Vzz is the tensor's principal value of largest size. A coupling is the size of eQVzz/h, for the isotope's tabulated quadrupole moment Q (Stone, IAEA, INDC(NDS)-0833, 2021). A site's number counts its element's sites in the structure's order.", "Spin–orbit coupling is left out, which can move the gradients at and beside Pt and Sn. In our tests it moved some heavy elements' by next to nothing, and Bi's in Bi₂Se₃ by over half.", "We haven't compared a gradient at Pt with measurement, so the known error doesn't cover it."], "caution": "Some of these results are doubtful; see the notes after them.", "structure": {"cell": {"a": 4.501, "b": 4.572, "c": 18.126}, "sites": [["La", "1a", 0, 0, 0], ["La", "1b", 0, 0.5, 0.4939], ["La", "1c", 0.5, 0, 0.2069], ["La", "1d", 0.5, 0.5, 0.7092], ["Pt", "1a", 0, 0, 0.7853], ["Sn", "1a", 0, 0, 0.3542], ["Sn", "1a", 0, 0, 0.641], ["Sn", "1b", 0, 0.5, 0.1589], ["Sn", "1b", 0, 0.5, 0.8649], ["Sn", "1c", 0.5, 0, 0.5404], ["Sn", "1c", 0.5, 0, 0.8652], ["Sn", "1d", 0.5, 0.5, 0.0546], ["Sn", "1d", 0.5, 0.5, 0.3465]], "relaxed_in": "r²SCAN", "starting_structure": "a calculated one from the Alexandria database"}, "values": {"sites": {"La1": {"Vzz_1e21_V_per_m2": -4.03, "asymmetry": 0.9, "isotope": "139La", "quadrupole_coupling_size_MHz": 20.1, "highest_NQR_line_MHz": 3.93}, "La2": {"Vzz_1e21_V_per_m2": -1.95, "asymmetry": 0.69, "isotope": "139La", "quadrupole_coupling_size_MHz": 9.71, "highest_NQR_line_MHz": 1.98}, "La3": {"Vzz_1e21_V_per_m2": -1.81, "asymmetry": 0.62, "isotope": "139La", "quadrupole_coupling_size_MHz": 9.02, "highest_NQR_line_MHz": 1.86}, "La4": {"Vzz_1e21_V_per_m2": 3.79, "asymmetry": 0.66, "isotope": "139La", "quadrupole_coupling_size_MHz": 18.9, "highest_NQR_line_MHz": 3.86}, "Pt": {"Vzz_1e21_V_per_m2": -4.1, "asymmetry": 0.48, "Vzz_axis": "along a"}, "Sn1": {"Vzz_1e21_V_per_m2": -23.5, "asymmetry": 0.1}, "Sn2": {"Vzz_1e21_V_per_m2": -7.17, "asymmetry": 0.75}, "Sn3": {"Vzz_1e21_V_per_m2": -18.5, "asymmetry": 0.84}, "Sn4": {"Vzz_1e21_V_per_m2": 21.4, "asymmetry": 0.99}, "Sn5": {"Vzz_1e21_V_per_m2": -19.2, "asymmetry": 0.49}, "Sn6": {"Vzz_1e21_V_per_m2": 25.2, "asymmetry": 0.7}, "Sn7": {"Vzz_1e21_V_per_m2": -17.0, "asymmetry": 0.8}, "Sn8": {"Vzz_1e21_V_per_m2": -25.5, "asymmetry": 0.1}}}, "ground_state": {"method": "r²SCAN", "program": "dft", "energy_above_hull_meV_per_atom": 22, "magnetic_order": "none"}, "notes_on_the_results": {"notes": ["By Löwdin's projections in the DFT code, Pt's d orbitals hold 9.05 electrons, and dxy + dx²−y² − (dxz + dyz)/2 − dz² is +0.01, with z along the axis of Vzz. These counts move charge from anions to cations, so they compare only between sites with like neighbours, and to about 0.03 electron. A positive imbalance makes Vzz more positive, but uneven p orbitals, which aren't counted, often outweigh it.", "The gradient at Pt is what is left of large parts that cancel.", "At La1, La2, La3, La4, Sn1, Sn2, Sn3, Sn4, Sn5, Sn6, Sn7 and Sn8, a coarser mesh of k-points may change the gradient by up to a quarter, or by 0.04 × 10²¹ V/m² where it is small.", "Where the asymmetry is near 1, Vzz's sign and axis say little."]}, "run_times": {"this_property": ["r²SCAN single point with electric field gradients (13 atoms, 504 k-points): 6.8 min on 4 vCPUs (Intel Xeon).", "r²SCAN single point with electric field gradients on a coarser k-mesh as a check (13 atoms, 224 k-points): 1.9 min on 4 vCPUs (Intel Xeon).", "r²SCAN single point (13 atoms, 224 k-points): 36 s on 16 vCPUs (AMD EPYC).", "Together these used 45 vCPU-minutes."]}}